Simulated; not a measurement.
{"series": "Responses to fields and strains: Wurtzites with 2 Ca on cation sites and 2 Zr on cation sites, in a cell of 48 formula units, stress-free", "what_changes": "the host", "about": "These values are gathered from the members' own records, and the series may have further members that aren't given here. A pair of members is compared in the methods that have both. The methods disagree on it if two put it in opposite orders, each by more than any stated margin, and it's otherwise too close to tell if one is within that margin. Signs are counted likewise. A percentage is null where the mean size is within the margin. Agreement between methods doesn't show that they're right.", "quantities": [{"quantity": "the wurtzite phase's static permittivity along c", "methods_and_checks": [{"for": ["AlN", "Al0.75Sc0.25N"], "about": "DFT, for one domain at 0 K, from structures that the learned potential PET-MAD proposed. Each functional has its own relaxations. Against measurements, the static permittivity of stress-free cells in r²SCAN+rVV10 had errors of −35 to +15% (9 values) in AlN and its alloys."}, {"for": ["GaN"], "about": "DFT, for one domain at 0 K, from structures that the learned potential PET-MAD proposed. Each functional has its own relaxations. Against measurements, the static permittivity of stress-free cells in r²SCAN+rVV10 had errors of +0 to +1% (2 values) in GaN."}], "members": [{"member": "AlN", "r²SCAN+rVV10": 10.3, "r²SCAN": 10.32, "PBEsol": 11.02, "LDA": 10.75, "HSE06": 10.28}, {"member": "GaN", "r²SCAN+rVV10": 11.44, "r²SCAN": 11.53, "PBEsol": 12.13, "LDA": 11.67, "HSE06": 11.16}, {"member": "Al0.75Sc0.25N", "r²SCAN+rVV10": 13.05, "r²SCAN": 13.08, "PBEsol": 14.02, "LDA": 13.79, "HSE06": 12.93}], "agreement": {"margin": 0.05, "all methods": {"on_each_member's_sign": {"agree": 3, "disagree": 0}, "on_each_pair's_order": {"agree": 3, "disagree": 0}}, "r²SCAN against r²SCAN+rVV10": {"on_each_member's_sign": {"agree": 3, "disagree": 0}, "on_each_pair's_order": {"agree": 3, "disagree": 0}, "mean_difference": 0.0467, "mean_absolute_difference_as_percent_of_the_mean_size": 0.4, "mean_absolute_difference_in_changes_between_members_as_percent_of_their_mean_size": 2.5}, "PBEsol against r²SCAN+rVV10": {"on_each_member's_sign": {"agree": 3, "disagree": 0}, "on_each_pair's_order": {"agree": 3, "disagree": 0}, "mean_difference": 0.793, "mean_absolute_difference_as_percent_of_the_mean_size": 6.8, "mean_absolute_difference_in_changes_between_members_as_percent_of_their_mean_size": 10.2}, "LDA against r²SCAN+rVV10": {"on_each_member's_sign": {"agree": 3, "disagree": 0}, "on_each_pair's_order": {"agree": 3, "disagree": 0}, "mean_difference": 0.473, "mean_absolute_difference_as_percent_of_the_mean_size": 4.1, "mean_absolute_difference_in_changes_between_members_as_percent_of_their_mean_size": 18.5}, "HSE06 against r²SCAN+rVV10": {"on_each_member's_sign": {"agree": 3, "disagree": 0}, "on_each_pair's_order": {"agree": 3, "disagree": 0}, "mean_difference": -0.14, "mean_absolute_difference_as_percent_of_the_mean_size": 1.2, "mean_absolute_difference_in_changes_between_members_as_percent_of_their_mean_size": 9.5}}}, {"quantity": "the wurtzite phase's e33, in C/m²", "methods_and_checks": [{"for": ["AlN", "Al0.75Sc0.25N"], "about": "DFT, for one domain at 0 K, from structures that the learned potential PET-MAD proposed. Each functional has its own relaxations. Against measurements, the constants e of stress-free cells in r²SCAN+rVV10 had errors of −13 to +24% (14 values) in AlN and its alloys."}, {"for": ["GaN"], "about": "DFT, for one domain at 0 K, from structures that the learned potential PET-MAD proposed. Each functional has its own relaxations. This quantity wasn't checked against measurements in GaN."}], "members": [{"member": "AlN", "r²SCAN+rVV10": 1.73, "r²SCAN": 1.68, "PBEsol": 1.81, "LDA": 1.89, "HSE06": 1.75}, {"member": "GaN", "r²SCAN+rVV10": 1.02, "r²SCAN": 0.95, "PBEsol": 0.98, "LDA": 1.06, "HSE06": 0.99}, {"member": "Al0.75Sc0.25N", "r²SCAN+rVV10": 2.31, "r²SCAN": 2.23, "PBEsol": 2.47, "LDA": 2.59, "HSE06": 2.32}], "agreement": {"margin": 0.015, "all methods": {"on_each_member's_sign": {"agree": 3, "disagree": 0}, "on_each_pair's_order": {"agree": 3, "disagree": 0}}, "r²SCAN against r²SCAN+rVV10": {"on_each_member's_sign": {"agree": 3, "disagree": 0}, "on_each_pair's_order": {"agree": 3, "disagree": 0}, "mean_difference": -0.0667, "mean_absolute_difference_as_percent_of_the_mean_size": 4.0, "mean_absolute_difference_in_changes_between_members_as_percent_of_their_mean_size": 2.3}, "PBEsol against r²SCAN+rVV10": {"on_each_member's_sign": {"agree": 3, "disagree": 0}, "on_each_pair's_order": {"agree": 3, "disagree": 0}, "mean_difference": 0.0667, "mean_absolute_difference_as_percent_of_the_mean_size": 5.5, "mean_absolute_difference_in_changes_between_members_as_percent_of_their_mean_size": 15.5}, "LDA against r²SCAN+rVV10": {"on_each_member's_sign": {"agree": 3, "disagree": 0}, "on_each_pair's_order": {"agree": 3, "disagree": 0}, "mean_difference": 0.16, "mean_absolute_difference_as_percent_of_the_mean_size": 9.5, "mean_absolute_difference_in_changes_between_members_as_percent_of_their_mean_size": 18.6}, "HSE06 against r²SCAN+rVV10": {"on_each_member's_sign": {"agree": 3, "disagree": 0}, "on_each_pair's_order": {"agree": 3, "disagree": 0}, "mean_difference": 0.0, "mean_absolute_difference_as_percent_of_the_mean_size": 1.2, "mean_absolute_difference_in_changes_between_members_as_percent_of_their_mean_size": 3.9}}}, {"quantity": "the wurtzite phase's d33 with its plane clamped, in pm/V", "methods_and_checks": [{"for": ["AlN", "Al0.75Sc0.25N"], "about": "DFT, for one domain at 0 K, from structures that the learned potential PET-MAD proposed. Each functional has its own relaxations. Against measurements, the constants d of stress-free cells in r²SCAN+rVV10 had errors of −22 to +28% (9 values) in AlN and its alloys."}, {"for": ["GaN"], "about": "DFT, for one domain at 0 K, from structures that the learned potential PET-MAD proposed. Each functional has its own relaxations. This quantity wasn't checked against measurements in GaN."}], "members": [{"member": "AlN", "r²SCAN+rVV10": 5.28, "r²SCAN": 5.13, "PBEsol": 6.05, "LDA": 6.04, "HSE06": 5.41}, {"member": "GaN", "r²SCAN+rVV10": 3.0, "r²SCAN": 2.82, "PBEsol": 3.06, "LDA": 3.09, "HSE06": 2.92}, {"member": "Al0.75Sc0.25N", "r²SCAN+rVV10": 10.19, "r²SCAN": 9.79, "PBEsol": 12.22, "LDA": 12.51, "HSE06": 10.36}], "agreement": {"margin": 0.05, "all methods": {"on_each_member's_sign": {"agree": 3, "disagree": 0}, "on_each_pair's_order": {"agree": 3, "disagree": 0}}, "r²SCAN against r²SCAN+rVV10": {"on_each_member's_sign": {"agree": 3, "disagree": 0}, "on_each_pair's_order": {"agree": 3, "disagree": 0}, "mean_difference": -0.243, "mean_absolute_difference_as_percent_of_the_mean_size": 4.0, "mean_absolute_difference_in_changes_between_members_as_percent_of_their_mean_size": 3.5}, "PBEsol against r²SCAN+rVV10": {"on_each_member's_sign": {"agree": 3, "disagree": 0}, "on_each_pair's_order": {"agree": 3, "disagree": 0}, "mean_difference": 0.953, "mean_absolute_difference_as_percent_of_the_mean_size": 15.5, "mean_absolute_difference_in_changes_between_members_as_percent_of_their_mean_size": 27.4}, "LDA against r²SCAN+rVV10": {"on_each_member's_sign": {"agree": 3, "disagree": 0}, "on_each_pair's_order": {"agree": 3, "disagree": 0}, "mean_difference": 1.06, "mean_absolute_difference_as_percent_of_the_mean_size": 17.2, "mean_absolute_difference_in_changes_between_members_as_percent_of_their_mean_size": 31.0}, "HSE06 against r²SCAN+rVV10": {"on_each_member's_sign": {"agree": 3, "disagree": 0}, "on_each_pair's_order": {"agree": 3, "disagree": 0}, "mean_difference": 0.0733, "mean_absolute_difference_as_percent_of_the_mean_size": 2.1, "mean_absolute_difference_in_changes_between_members_as_percent_of_their_mean_size": 3.5}}}, {"quantity": "the wurtzite phase's thickness coupling kt², in %", "methods_and_checks": [{"for": ["AlN", "Al0.75Sc0.25N"], "about": "DFT, for one domain at 0 K, from structures that the learned potential PET-MAD proposed. Each functional has its own relaxations. Against measurements, the coupling of stress-free cells in r²SCAN+rVV10 had errors of −4 to +94% (7 values) in AlN and its alloys."}, {"for": ["GaN"], "about": "DFT, for one domain at 0 K, from structures that the learned potential PET-MAD proposed. Each functional has its own relaxations. This quantity wasn't checked against measurements in GaN."}], "members": [{"member": "AlN", "r²SCAN+rVV10": 9.1, "r²SCAN": 8.6, "PBEsol": 10.1, "LDA": 10.7, "HSE06": 9.4}, {"member": "GaN", "r²SCAN+rVV10": 2.9, "r²SCAN": 2.6, "PBEsol": 2.7, "LDA": 3.1, "HSE06": 2.9}, {"member": "Al0.75Sc0.25N", "r²SCAN+rVV10": 16.9, "r²SCAN": 15.9, "PBEsol": 19.5, "LDA": 21.0, "HSE06": 17.4}], "agreement": {"margin": 0.15, "all methods": {"on_each_member's_sign": {"agree": 3, "disagree": 0}, "on_each_pair's_order": {"agree": 3, "disagree": 0}}, "r²SCAN against r²SCAN+rVV10": {"on_each_member's_sign": {"agree": 3, "disagree": 0}, "on_each_pair's_order": {"agree": 3, "disagree": 0}, "mean_difference": -0.6, "mean_absolute_difference_as_percent_of_the_mean_size": 6.2, "mean_absolute_difference_in_changes_between_members_as_percent_of_their_mean_size": 5.0}, "PBEsol against r²SCAN+rVV10": {"on_each_member's_sign": {"agree": 3, "disagree": 0}, "on_each_pair's_order": {"agree": 3, "disagree": 0}, "mean_difference": 1.13, "mean_absolute_difference_as_percent_of_the_mean_size": 13.1, "mean_absolute_difference_in_changes_between_members_as_percent_of_their_mean_size": 20.0}, "LDA against r²SCAN+rVV10": {"on_each_member's_sign": {"agree": 3, "disagree": 0}, "on_each_pair's_order": {"agree": 3, "disagree": 0}, "mean_difference": 1.97, "mean_absolute_difference_as_percent_of_the_mean_size": 20.4, "mean_absolute_difference_in_changes_between_members_as_percent_of_their_mean_size": 27.9}, "HSE06 against r²SCAN+rVV10": {"on_each_member's_sign": {"agree": 3, "disagree": 0}, "on_each_pair's_order": {"agree": 3, "disagree": 0}, "mean_difference": 0.267, "mean_absolute_difference_as_percent_of_the_mean_size": 2.8, "mean_absolute_difference_in_changes_between_members_as_percent_of_their_mean_size": 3.6}}}, {"quantity": "the wurtzite phase's C33, in GPa", "methods_and_checks": [{"for": ["AlN", "Al0.75Sc0.25N"], "about": "DFT, for one domain at 0 K, from structures that the learned potential PET-MAD proposed. Each functional has its own relaxations. Against measurements, the stiffness of stress-free cells in r²SCAN+rVV10 had errors of −16 to +14% (19 values) in AlN and its alloys."}, {"for": ["GaN"], "about": "DFT, for one domain at 0 K, from structures that the learned potential PET-MAD proposed. Each functional has its own relaxations. Against measurements, the stiffness of stress-free cells in r²SCAN+rVV10 had errors of −2 to +5% (5 values) in GaN."}], "members": [{"member": "AlN", "r²SCAN+rVV10": 327.0, "r²SCAN": 327.0, "PBEsol": 300.0, "LDA": 313.0, "HSE06": 324.0}, {"member": "GaN", "r²SCAN+rVV10": 340.0, "r²SCAN": 337.0, "PBEsol": 322.0, "LDA": 343.0, "HSE06": 340.0}, {"member": "Al0.75Sc0.25N", "r²SCAN+rVV10": 226.0, "r²SCAN": 228.0, "PBEsol": 202.0, "LDA": 207.0, "HSE06": 224.0}], "agreement": {"margin": 1.5, "all methods": {"on_each_member's_sign": {"agree": 3, "disagree": 0}, "on_each_pair's_order": {"agree": 3, "disagree": 0}}, "r²SCAN against r²SCAN+rVV10": {"on_each_member's_sign": {"agree": 3, "disagree": 0}, "on_each_pair's_order": {"agree": 3, "disagree": 0}, "mean_difference": -0.333, "mean_absolute_difference_as_percent_of_the_mean_size": 0.6, "mean_absolute_difference_in_changes_between_members_as_percent_of_their_mean_size": 4.4}, "PBEsol against r²SCAN+rVV10": {"on_each_member's_sign": {"agree": 3, "disagree": 0}, "on_each_pair's_order": {"agree": 3, "disagree": 0}, "mean_difference": -23.0, "mean_absolute_difference_as_percent_of_the_mean_size": 7.7, "mean_absolute_difference_in_changes_between_members_as_percent_of_their_mean_size": 7.9}, "LDA against r²SCAN+rVV10": {"on_each_member's_sign": {"agree": 3, "disagree": 0}, "on_each_pair's_order": {"agree": 3, "disagree": 0}, "mean_difference": -10.0, "mean_absolute_difference_as_percent_of_the_mean_size": 4.0, "mean_absolute_difference_in_changes_between_members_as_percent_of_their_mean_size": 19.3}, "HSE06 against r²SCAN+rVV10": {"on_each_member's_sign": {"agree": 3, "disagree": 0}, "on_each_pair's_order": {"agree": 3, "disagree": 0}, "mean_difference": -1.67, "mean_absolute_difference_as_percent_of_the_mean_size": 0.6, "mean_absolute_difference_in_changes_between_members_as_percent_of_their_mean_size": 2.6}}}]}